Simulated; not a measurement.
{"formula": "Nb2Co2InSb", "space_group": "I-42d", "property": "Seebeck coefficient against doping and temperature", "of": {"carriers": "holes"}, "method": {"name": "Boltzmann equation at a constant relaxation time, on r²SCAN's bands with spin–orbit coupling", "program": "The DFT code and BoltzTraP2 26.3.1", "known_error": "In our tests on 18 doped crystals with gaps under 1 eV in r²SCAN, it missed 76 measured coefficients by 24 μV/K in the median, and nine in ten by under 100."}, "notes": ["BoltzTraP2 interpolated the bands from 105 k-points that symmetry leaves distinct, and misses further points near the edges by about 2 meV.", "In an intermetallic compound of a transition metal, HSE06 can make the gap far too wide.", "Each mass is that of one parabolic band with as many holes and the same conductivity or Seebeck coefficient. Those are of the holes alone, and count the undoped crystal's own among them.", "The values without an axis are for grains of all orientations side by side.", "While one sign of carrier conducts, the coefficient depends on how the relaxation time changes with energy, and not on its length. The second set of values has scattering in proportion to the density of states, which in doped crystals missed measurements by more, nearly always falling short, and sometimes had the wrong sign.", "Doping only moves the Fermi level in the static crystal's bands, which is crude at 10²¹ per cm³. Phonon drag and polarons are left out, and whether the crystal can be so doped or so heated isn't calculated.", "The remaining notes are on the crystal's structure and ground state.", "In an intermetallic compound, boride, carbide or silicide of a transition metal, the gap in r²SCAN can be too wide as well as too narrow."], "caution": "Some of these results are doubtful; see the notes after them.", "values": {"net_doping_per_cm3": [1e+18, 1e+19, 1e+20, 1e+21], "seebeck_coefficient_microvolt_per_K": {"300 K": [424, 237, 109, 54], "600 K": [561, 370, 202, 105], "900 K": [242, 441, 289, 152]}, "seebeck_coefficient_with_scattering_by_density_of_states_microvolt_per_K": {"300 K": [348, 162, 35, -26], "600 K": [456, 262, 95, -10], "900 K": [402, 340, 163, 23]}, "seebeck_coefficient_by_axis_microvolt_per_K": {"a": {"300 K": [424, 236, 109, 51], "600 K": [561, 369, 200, 100], "900 K": [287, 443, 284, 146]}, "c": {"300 K": [428, 240, 108, 80], "600 K": [565, 380, 214, 141], "900 K": [13, 432, 318, 187]}}, "conductivity_over_relaxation_time_1e18_per_ohm_m_s": {"300 K": [0.056, 0.54, 4.6, 30], "600 K": [0.044, 0.43, 3.9, 25], "900 K": [0.11, 0.32, 2.8, 19]}, "conductivity_over_relaxation_time_by_axis_1e18_per_ohm_m_s": {"a": {"300 K": [0.075, 0.72, 6.1, 39], "600 K": [0.059, 0.58, 5.2, 32], "900 K": [0.13, 0.41, 3.7, 25]}, "c": {"300 K": [0.018, 0.18, 1.6, 10], "600 K": [0.015, 0.15, 1.4, 10], "900 K": [0.053, 0.12, 1.1, 8.3]}}, "undoped_seebeck_coefficient_microvolt_per_K": {"600 K": 275, "900 K": 127}, "undoped_seebeck_coefficient_with_scattering_by_density_of_states_microvolt_per_K": {"600 K": 606, "900 K": 390}, "undoped_seebeck_coefficient_by_axis_microvolt_per_K": {"a": {"600 K": 359, "900 K": 183}, "c": {"600 K": -132, "900 K": -126}}, "undoped_conductivity_over_relaxation_time_1e18_per_ohm_m_s": {"600 K": 0.0042, "900 K": 0.097}, "undoped_conductivity_over_relaxation_time_by_axis_1e18_per_ohm_m_s": {"a": {"600 K": 0.0052, "900 K": 0.12}, "c": {"600 K": 0.0021, "900 K": 0.053}}, "undoped_carriers_of_each_sign_per_cm3": {"600 K": 6.7e+16, "900 K": 2.1e+18}, "fermi_level_below_the_valence_band_top_eV": {"300 K": [-0.06, 0.01, 0.11, 0.31], "600 K": [-0.19, -0.07, 0.07, 0.26], "900 K": [-0.3, -0.2, -0.01, 0.2]}, "conductivity_mass_in_electron_masses": {"300 K": [0.5, 0.52, 0.61, 0.95], "600 K": [0.64, 0.65, 0.72, 1.1], "900 K": [0.94, 0.95, 1.0, 1.5]}, "seebeck_mass_in_electron_masses": {"300 K": [0.58, 0.61, 0.86, 1.8], "600 K": [0.87, 0.89, 1.1, 1.9], "900 K": [1.3, 1.3, 1.4, 2.1]}, "highest_power_factor_over_relaxation_time_1e10_W_per_m_K2_s": {"300 K": 8.8, "600 K": 28, "900 K": 45}, "doping_at_that_power_factor_per_cm3": {"300 K": 1e+21, "600 K": 1e+21, "900 K": 1e+21}, "seebeck_coefficient_at_that_power_factor_microvolt_per_K": {"300 K": 54, "600 K": 105, "900 K": 152}, "with_a_coefficient_of_at_least_100_microvolt_per_K": {"highest_power_factor_over_relaxation_time_1e10_W_per_m_K2_s": {"300 K": 5.7}, "doping_at_that_power_factor_per_cm3": {"300 K": 1e+20}, "seebeck_coefficient_at_that_power_factor_microvolt_per_K": {"300 K": 100}}, "gap_of_these_bands_eV": 0.76}, "structure": {"cell": {"a": 5.924, "c": 11.856}, "sites": [["Nb", "8c", 0, 0, 0.2473], ["Co", "8d", 0.2622, 0.25, 0.125], ["In", "4a", 0, 0, 0], ["Sb", "4b", 0, 0, 0.5]], "relaxed_in": "r²SCAN", "starting_structure": "a calculated one from the Open Quantum Materials Database"}, "ground_state": {"method": "r²SCAN", "program": "dft", "energy_above_hull_meV_per_atom": 0, "magnetic_order": "none"}, "notes_on_the_results": {"notes": ["The undoped crystal's own electrons and holes change the coefficient by 10 μV/K or more up to 10¹⁹ per cm³ at 900 K, and the second set's often at heavier doping and lower temperature too. Those values hang on the gap, and on giving electrons and holes the same relaxation time. HSE06 gives these bands a gap of 0.89 eV.", "The bands have a gap of 0.76 eV, against a gap of 0.82 eV without spin–orbit coupling.", "Within 0.3 eV of their top, the valence bands have maxima at Γ (one valley) and at Γ (one valley, 0.10 eV lower).", "The undoped values hang on the gap, and the coefficient above all on the assumption that electrons and holes have the same relaxation time. At 600 K they hold only for a perfect crystal, since a real one's defects can outnumber so few carriers. At 300 K the gap is too wide for the sums to give them.", "The highest power factor is sought among the dopings of 10¹⁷ to 10²¹ per cm³ that give the coefficient the carriers' own sign, and leave the Fermi level within 0.5 eV of the gap. At 300, 600 and 900 K it is still rising at one of those limits. At 300 K its coefficient is under 100 μV/K in size, so the carriers' own conduction of heat would leave a poor thermoelectric."]}, "run_times": {"this_property": ["r²SCAN+SOC single point with band energies, 3 runs (12 atoms, 5×5×5 k-mesh): from 29 s (bands at 37 k-points) to 57 s (bands at 73 k-points) on 16 vCPUs (AMD EPYC), summing to 1.9 min.", "BoltzTraP2, band interpolation and Boltzmann transport (12 atoms, 34 bands, 105 irreducible k-points): 13 s on 4 vCPUs (AMD EPYC).", "BoltzTraP2, band interpolation and search for valleys (12 atoms, 34 bands, 105 irreducible k-points): 4 s on 4 vCPUs (AMD EPYC).", "Together these used 32 vCPU-minutes."]}}